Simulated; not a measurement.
{"formula": "Ca2PtZn6", "space_group": "P-3m1", "property": "Bader charges", "method": {"name": "r²SCAN, with Bader's analysis of the density", "program": "our DFT code", "known_error": "In our tests on over 100 crystals, our DFT code's and VASP's mean charges of an element differed by 0.01 e in the median, and by about 0.3 e at most, in perchlorates, where our DFT code's match a calculation with all the electrons."}, "notes": ["A Bader charge is not an oxidation state: in a salt it's usually smaller, and in an alloy it also counts how the atoms share the space.", "Our own script averages the atoms' charges, and gives any maximum of the density on a bond between two like atoms of a non-metal or metalloid to those atoms.", "Electrons between the atoms, as in an electride, count as an atom's unless the density has a maximum there.", "The values leave out spin–orbit coupling."], "structure": {"cell": {"a": 5.578, "c": 5.973}, "sites": [["Ca", "2d", "1/3", "2/3", 0.1348], ["Pt", "1a", 0, 0, 0], ["Zn", "6i", 0.1747, 0.8253, 0.6645]], "relaxed_in": "r²SCAN", "starting_structure": "a calculated one from the Alexandria database"}, "values": {"mean_charges_e": {"Ca": 1.37, "Pt": -1.52, "Zn": -0.2}, "mean_basin_volumes_Å3": {"Ca": 13.6, "Pt": 27.4, "Zn": 17.7}}, "ground_state": {"method": "r²SCAN", "program": "our DFT code", "energy_above_hull_meV_per_atom": 39, "magnetic_order": "none"}, "run_times": {"this_property": ["Our DFT code, r²SCAN single point with Bader charges (9 atoms, 675 k-points): 26 s on 4 vCPUs (AMD EPYC)."]}}